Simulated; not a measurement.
{"formula": "Cs2KPuCl6", "space_group": "P2_1/c", "property": "electric field gradients and quadrupole couplings", "method": {"name": "r²SCAN+U (U = 1 eV on Pu)", "program": "dft", "known_error": "In our tests on 74 crystals, none a known magnet or with a U, 83 quadrupole couplings lay typically 10% from the measured ones, but small ones can be far off, and in four salts with nearly degenerate d orbitals Fe's Mössbauer splittings were mostly 1.6 to 3 times too large."}, "notes": ["The gradients are for atoms at rest. Vzz is the tensor's principal value of largest size. A coupling is the size of eQVzz/h, for the isotope's tabulated quadrupole moment Q (Stone, IAEA, INDC(NDS)-0833, 2021). A site's number counts its element's sites in the structure's order.", "Spin–orbit coupling is left out, which can move the gradients at and beside Pu. In our tests it moved some heavy elements' by next to nothing, and Bi's in Bi₂Se₃ by over half.", "The gradients are those of the magnetic state, whose order, uneven filling of the orbitals or slight distortion can give a site a gradient or an asymmetry that the structure's symmetry forbids. Where it makes a site's atoms differ, the largest is given. An NQR line leaves out the hyperfine field of that order, which would split it.", "The remaining notes are on the crystal's structure and ground state.", "With spin–orbit coupling a gap in r²SCAN+U is usually too narrow, so it needn't be nearer the real one than the gap without.", "r²SCAN+U can choose the wrong magnetic order, or give one to a crystal that really has none."], "caution": "Some of these results are doubtful; see the notes after them.", "structure": {"cell": {"a": 7.838, "b": 8.123, "c": 13.797, "beta": 124.67}, "sites": [["Cs", "4e", 0.2655, 0.0536, 0.7504], ["K", "2a", 0, 0, 0], ["Pu", "2d", 0.5, 0, 0.5], ["Cl", "4e", 0.1931, 0.0177, 0.2636], ["Cl", "4e", 0.2557, 0.6901, 0.0368], ["Cl", "4e", 0.3502, 0.2226, 0.0381]], "relaxed_in": "r²SCAN+U (U = 1 eV on Pu)", "starting_structure": "a calculated one from the Alexandria database"}, "values": {"sites": {"Cs": {"Vzz_1e21_V_per_m2": -2.33, "asymmetry": 0.68, "isotope": "133Cs", "quadrupole_coupling_size_MHz": 0.193, "highest_NQR_line_MHz": 0.039}, "K": {"Vzz_1e21_V_per_m2": -0.25, "asymmetry": 0.88, "isotope": "39K", "quadrupole_coupling_size_MHz": 0.366, "highest_NQR_line_MHz": 0.205}, "Pu": {"Vzz_1e21_V_per_m2": null}, "Cl1": {"Vzz_1e21_V_per_m2": 2.13, "asymmetry": 0.24, "Vzz_axis": "towards a neighbouring Pu", "isotope": "35Cl", "quadrupole_coupling_size_MHz": 4.2, "highest_NQR_line_MHz": 2.12}, "Cl2": {"Vzz_1e21_V_per_m2": 3.2, "asymmetry": 0.24, "Vzz_axis": "towards a neighbouring Pu", "isotope": "35Cl", "quadrupole_coupling_size_MHz": 6.33, "highest_NQR_line_MHz": 3.2}, "Cl3": {"Vzz_1e21_V_per_m2": 3.42, "asymmetry": 0.29, "Vzz_axis": "towards a neighbouring Pu", "isotope": "35Cl", "quadrupole_coupling_size_MHz": 6.75, "highest_NQR_line_MHz": 3.42}}}, "ground_state": {"method": "r²SCAN+U", "program": "dft", "energy_above_hull_meV_per_atom": 0, "magnetic_order": "ferromagnetic", "kind_of_order_is_decided_in_this_method": false}, "notes_on_the_results": {"notes": ["In 10²¹ V/m², Vzz comes out as +4.86 (asymmetry 0.41) at Pu. That isn't given as a value, since the f shell may be partly filled, and this calculation can't be relied on for which of its orbitals are filled.", "By Löwdin's projections, Cl1's p orbital along the axis of Vzz holds 1.82 electrons, and the two across it 1.85 each on average; Cl2's p orbital along the axis of Vzz holds 1.80 electrons, and the two across it 1.85 each on average; Cl3's p orbital along the axis of Vzz holds 1.79 electrons, and the two across it 1.85 each on average. These counts move charge from anions to cations, so they compare only between sites with like neighbours, and to about 0.03 electron. In our tests an imbalance of under 0.2 electron followed the gradient poorly.", "Where the asymmetry is near 1, Vzz's sign and axis say little.", "The remaining notes are on the crystal's structure and ground state.", "The ground state's moments on plutonium are the spins alone, without the orbital moments that spin–orbit coupling brings. The real moments on plutonium, and their order, may be quite different, or they may vanish.", "The magnetic order is undecided, since the lowest states are too close to rank with confidence. The spins lie 7.8 Å or more apart and hardly couple, so they would be paramagnetic at all but the lowest temperatures.", "The electrons with a U may settle in several states, and this is the lowest that a search found in this cell."]}, "run_times": {"this_property": ["r²SCAN+U single point with electric field gradients (20 atoms, 72 k-points, spin-polarised): 1.8 min on 16 vCPUs (Intel Xeon).", "r²SCAN+U single point (20 atoms, 72 k-points, spin-polarised): 62 s on 16 vCPUs (AMD EPYC).", "Together these used 45 vCPU-minutes."]}}